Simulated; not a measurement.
{"formula": "Hf2Ru5B2As", "space_group": "P4/mbm", "property": "plasma frequency and Fermi velocity", "method": {"name": "r²SCAN", "program": "The DFT code and BoltzTraP2 26.3.1", "known_error": "In our tests on 28 metals, its plasma frequencies missed the measured ones by 13% in the median and were mostly too high, most of all in the magnets Fe and FeSn, at 1.7 and 2.6 times the measured."}, "notes": ["BoltzTraP2 interpolated the bands from 1344 irreducible k-points. The sums over the Fermi surface are at 300 K, without spin–orbit coupling. The plasma frequency is Drude's, unscreened. All electrons are taken to have one mean free path λ, which isn't calculated. Correlations that make electrons heavier are left out."], "values": {"plasma_frequency_eV": 2.86, "rms_fermi_velocity_1e5_m_per_s": 3.57, "resistivity_times_mean_free_path_1e-16_ohm_m2": 24.7, "lowest_plasma_frequency_eV": 1.7, "highest_plasma_frequency_eV": 4.33, "resistivity_times_mean_free_path_along_best_axis_1e-16_ohm_m2": 12.1, "resistivity_times_mean_free_path_along_worst_axis_1e-16_ohm_m2": 51.3}, "structure": {"cell": {"a": 9.296, "c": 3.046}, "sites": [["Hf", "4g", 0.1751, 0.6751, 0], ["Ru", "2c", 0, 0.5, 0.5], ["Ru", "8j", 0.0695, 0.2132, 0.5], ["B", "4g", 0.3769, 0.8769, 0], ["As", "2a", 0, 0, 0]], "relaxed_in": "r²SCAN", "starting_structure": "a calculated one from the Alexandria database"}, "ground_state": {"method": "r²SCAN", "program": "dft", "energy_above_hull_meV_per_atom": 0, "magnetic_order": "none"}, "notes_on_the_results": {"notes": ["The plasma frequency is 1.70 eV in the ab plane and 4.33 along c, with a root mean square of 2.86. On their own k-mesh, these sums have 0.32 states per eV and atom at the Fermi level.", "The resistivity times λ is 51.3 × 10⁻¹⁶ Ω m² in the ab plane and 12.1 along c, with a harmonic mean of 24.7."]}, "run_times": {"this_property": ["r²SCAN single point with band energies, 10 runs (20 atoms, 162 k-points): from 10 s (bands at 45 k-points) to 78 s (bands at 320 k-points) on 16 vCPUs, summing to 7.3 min.", "BoltzTraP2, band interpolation and Boltzmann transport, 5 runs (20 atoms, 10 bands): from 4 s (96 irreducible k-points) to 19 s (1,344 irreducible k-points) on 4 vCPUs (AMD EPYC), summing to 38 s.", "Together these used 2.0 vCPU-hours."]}}